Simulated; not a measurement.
{"formula": "SrCuScTeSe2", "space_group": "Cmcm", "property": "orbital make-up of the electronic states", "method": {"name": "r²SCAN+rVV10, with Löwdin's projections of the states", "program": "our DFT code", "known_error": "In our tests on 61 crystals, our DFT code and VASP agreed within 0.05 eV on a centre and 1 point on a share nine times in ten, but another choice of orbitals often changes a share by 10 to 60% of itself, and typically moves a centre by 0.1 eV, or by 0.3 for an early metal's d and 0.7 for a metal's p."}, "notes": ["Our DFT code projects the states on free atoms' orbitals, made orthogonal by Löwdin's method, and our own script averages over energy, so counts and shares are approximate.", "A shell's centre is the mean energy of the middle 80% of its filled states, over all its element's atoms, and its marks are the means around their 10% and 90% points. Its count includes its share of the bonds, so a formally empty shell has one too.", "Energies are from the valence-band top, and states are counted down to −12 eV, or −17 for Sc 3d, Te 5s, Te 5p and Se 4p. A shell may have gaps between its marks, so its centre is a mean and needn't be a level. Weight in a distant band can pull a mark far out, and the centre too.", "The shares of the highest filled and the lowest empty state are means over any states that are degenerate with them. Those within 0.3 eV can differ, since a flatter band nearby can outweigh that state.", "The rest of the states lies in shells that aren't named, such as most elements' outer s, or in no orbital, as between the atoms. Most metals' empty p shells aren't projected on, so their neighbours' counts and shares take in part of that weight.", "The empty d shell of Sr is projected on for the shares, and not for the counts.", "The d shells of Sr and Sc are wide enough to take in part of the neighbours' states, so their weight in the filled states can be too high.", "These states are calculated without spin–orbit coupling, which would split Se 4p and Te 5p.", "The remaining notes are on the crystal's structure and ground state.", "r²SCAN+rVV10 puts Cu's and Ag's filled d levels too high, so such a compound's gap is typically 0.6 to 1.1 eV too narrow, and can close.", "With spin–orbit coupling a gap in r²SCAN+rVV10 is usually too narrow, so it needn't be nearer the real one than the gap without."], "structure": {"cell": {"a": 4.031, "b": 13.808, "c": 10.634}, "sites": [["Sr", "4c", 0, 0.2247, 0.25], ["Cu", "4c", 0, 0.5288, 0.25], ["Sc", "4a", 0, 0, 0], ["Te", "4c", 0, 0.9123, 0.25], ["Se", "8f", 0, 0.3724, 0.5618]], "relaxed_in": "r²SCAN+rVV10", "starting_structure": "a calculated one from the Open Quantum Materials Database"}, "values": {"filled_shells": {"Cu 3d": {"electrons_per_atom": 9.8, "centre_eV": -2.62, "lower_mark_eV": -3.9, "upper_mark_eV": -1.3}, "Sc 3d": {"electrons_per_atom": 1.7, "centre_eV": null, "lower_mark_eV": null, "upper_mark_eV": -1.3}, "Te 5s": {"electrons_per_atom": 1.8, "centre_eV": -11.61, "lower_mark_eV": -11.8, "upper_mark_eV": -9.4}, "Te 5p": {"electrons_per_atom": 4.9, "centre_eV": -3.13, "lower_mark_eV": -5.0, "upper_mark_eV": -1.0}, "Se 4p": {"electrons_per_atom": 5.0, "centre_eV": -3.25, "lower_mark_eV": -4.8, "upper_mark_eV": -1.4}}, "shares_within_0.3_eV_of_the_valence_band_top_percent": {"Te 5p": 46, "Cu 3d": 23, "Se 4p": 22, "Sr 4d": 4, "Sc 3d": 3, "the rest": 2}, "shares_within_0.3_eV_of_the_conduction_band_bottom_percent": {"Sc 3d": 70, "Sr 4d": 17, "Se 4p": 4, "Cu 3d": 2, "Te 5p": 1, "the rest": 6}, "shares_of_the_highest_filled_state_percent": {"Te 5p": 53, "Se 4p": 22, "Cu 3d": 20, "Sr 4d": 3, "the rest": 1}, "shares_of_the_lowest_empty_state_percent": {"Sc 3d": 64, "Sr 4d": 21, "Cu 3d": 4, "Se 4p": 2, "Te 5p": 1, "the rest": 7}}, "ground_state": {"method": "r²SCAN+rVV10", "program": "our DFT code", "energy_above_hull_meV_per_atom": 51, "magnetic_order": "none"}, "notes_on_the_results": {"notes": ["Part of Sc 3d lies far down, among the s bands, which pull its lower mark down to −8.3 eV, and can pull its centre too, which comes out at −3.06 eV, so neither is given as a value."]}, "run_times": {"this_property": ["Our DFT code, r²SCAN+rVV10 single point with density of states, 2 runs (12 atoms, 192 k-points, 1,176-point k-mesh for the density of states): 47 to 51 s each on 16 vCPUs (AMD EPYC).", "Of these, the runs added for the analysis of the shells (methods run: r²SCAN+rVV10) used 14 vCPU-minutes.", "Of these, the runs added for the analysis of the band edges (methods run: r²SCAN+rVV10) used 13 vCPU-minutes.", "A calculation may also rest on runs that weren't added for it."]}}